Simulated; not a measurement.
{"material": "monolayer BiOBr on W(100)", "family": "contacts to monolayer semiconductors", "design": {"channel": "BiOBr", "contact": "W", "face": "(100)"}, "system": "monolayer BiOBr on W(100)", "channel": "BiOBr", "contact": "W", "contact_structure": "bcc", "contact_face": "(100)", "method": "One unstrained sheet on a slab of the contact, relaxed in r²SCAN+rVV10 by our DFT code, with 0.1 eV of Gaussian smearing, from a structure that the learned potential PET-MAD had chosen and relaxed. The Fermi level and the electrostatic potential are from r²SCAN+rVV10 single points in our DFT code. The work of separation is from r²SCAN+rVV10 single points on the whole and its two parts, in our DFT code. The free sheet's HSE06 band edges, from our DFT code, with spin–orbit shifts from HSE06 runs with and without the coupling in our DFT code, are placed by the electrostatic potential at the sheet's innermost atoms. The values are the cells' weighted mean. The check against measurements used spin–orbit shifts from r²SCAN+rVV10 in VASP, and wasn't repeated with the shifts that are used here.", "check_against_measurements": {"summary": "Against published spectra of 18 monolayers on clean conductors (such as those of Bruix et al.), hole barriers were 0.20 eV off (root mean square, and 0.64 at worst), and the change from one channel to another 0.13 eV off, while three monolayer transistors' electron barriers (Xing et al. and Liu et al.) were 0.16 to 0.63 eV under the calculated ones. The change from one contact to another is much less sure: in those spectra it was 0.23 eV off, no better than predicting no change (0.20), and in devices, mostly of thicker flakes that were calculated as one sheet, it was 0.34 eV off against 0.42, a gain that rests on one laboratory's series, with only 5 of 14 large calculated changes measured at half their size or more. One more measured contact gave no result, as its relaxation didn't settle. A later comparison, with one spectrum each of MoSSe, WSSe, PtTe₂, phosphorene, arsenene and PbI₂ (such as that of Sakano et al.), was worse: their hole barriers were 0.38 eV off (0.73 for phosphorene), and a change of channel 0.41 eV, against 0.73 for predicting none. Beyond those, only the dichalcogenides of Mo and W, PtSe₂, InSe and GaSe were compared. The other properties, the metallic compounds and most of the other contacts weren't.", "properties": {"electron barrier": {"bar": "missed, with an error of 0.23 eV in a change of contact in spectra, against 0.20 for predicting no change, though it met the bar in devices and, over all the spectra, for a change of channel", "least_change_taken_as_resolved": "0.45 eV"}, "hole barrier": {"bar": "missed, with an error of 0.23 eV in a change of contact in spectra, against 0.20 for predicting no change, though it met the bar in devices and, over all the spectra, for a change of channel", "least_change_taken_as_resolved": "0.45 eV"}}, "failed": {"a barrier's change between two contacts, against spectra": "an error in a change of 0.23 eV, against a bar of 0.40 and 0.20 for predicting no change, though it beat that against devices"}}, "limits": "This is an ideal, clean and static contact to an undoped sheet, unlike a metal that is evaporated straight onto one. The free sheet's edges are moved rigidly, which leaves out the contact's screening of the gap and the mixing of their states. Barriers read from transistors can be far lower. Only pure Fe, Co and Ni have spin, and no charge density wave is looked for, though a contact's free top layer can relax into one. The sheet can shift one thin slab's work function by up to about 0.3 eV.", "caution": "Some of these results are doubtful; see the notes after them.", "definitions": "The electron barrier is the sheet's conduction edge less the Fermi level, and the hole barrier the Fermi level less its valence edge. The spacing is between the two facing planes of atoms. The work of separation parts the two without letting either relax.", "free_sheet": {"structure": "matlockite type", "lattice_A": [3.898, 3.898], "ionisation_energy_eV": 7.879, "electron_affinity_eV": 4.886}, "values": {"electron_barrier_eV": -0.817, "hole_barrier_eV": 3.811, "work_function_of_slab_underside_eV": 4.252, "vacuum_level_change_on_adding_sheet_eV": -0.073, "rigid_work_of_separation_J_per_m2": 0.948, "spacing_between_outer_planes_A": 2.439}, "cells": [{"contact_thickness": "6 planes", "contact_strains": [-0.0251, -0.0251], "area_A2": 75.99, "weight": 0.5, "values": {"electron_barrier_eV": -0.814, "hole_barrier_eV": 3.808, "work_function_of_slab_underside_eV": 4.26, "vacuum_level_change_on_adding_sheet_eV": -0.081, "rigid_work_of_separation_J_per_m2": 0.954, "spacing_between_outer_planes_A": 2.439}, "largest_force_eV_per_A": 0.031, "structure_from_learned_potential": {"cell_A": [[3.898, 7.797, 0.0], [-7.797, 3.898, 0.0], [0.0, 0.0, 30.252]], "symbols": ["Bi", "Br", "Bi", "O", "O", "Br", "Bi", "Br", "Bi", "O", "O", "Br", "Bi", "Br", "Bi", "O", "O", "Br", "Bi", "Br", "Bi", "O", "O", "Br", "Bi", "Br", "Bi", "O", "O", "Br", "W", "W", "W", "W", "W", "W", "W", "W", "W", "W", "W", "W", "W", "W", "W", "W", "W", "W", "W", "W", "W", "W", "W", "W", "W", "W", "W", "W", "W", "W", "W", "W", "W", "W", "W", "W", "W", "W", "W", "W", "W", "W", "W", "W", "W", "W", "W", "W"], "positions_A": [[-9.255, 12.203, 21.65], [-7.311, 14.145, 23.249], [-7.307, 14.167, 19.168], [-9.247, 14.156, 20.362], [-7.31, 12.198, 20.343], [-9.24, 12.396, 17.32], [-9.266, 16.095, 21.662], [-7.308, 18.05, 23.251], [-7.313, 18.051, 19.171], [-9.26, 18.047, 20.37], [-7.302, 16.106, 20.372], [-9.229, 16.167, 17.507], [-5.357, 8.308, 21.661], [-3.41, 10.248, 23.247], [-3.412, 10.251, 19.143], [-5.374, 10.243, 20.36], [-3.409, 8.303, 20.37], [-5.387, 8.224, 17.504], [-5.369, 12.198, 21.65], [-3.411, 14.144, 23.252], [-3.411, 14.147, 19.172], [-5.366, 14.149, 20.378], [-3.417, 12.194, 20.37], [-5.374, 11.987, 17.314], [-5.363, 16.1, 21.67], [-3.409, 18.048, 23.248], [-3.417, 18.03, 19.166], [-5.357, 18.047, 20.376], [-3.422, 16.088, 20.372], [-5.359, 16.083, 17.305], [1.043, 6.915, 14.849], [1.974, 3.917, 14.846], [-2.849, 8.777, 14.852], [-1.946, 5.804, 14.854], [-0.974, 2.967, 14.854], [-0.078, -0.004, 14.852], [-4.903, 4.858, 14.844], [-3.968, 1.855, 14.847], [2.933, 5.847, 13.376], [-3.896, 6.82, 13.394], [-0.974, 7.772, 13.358], [0.012, 4.872, 13.397], [0.975, 1.951, 13.392], [-5.853, 2.924, 13.375], [-2.934, 3.899, 13.399], [-1.948, 0.999, 13.358], [-2.924, 8.772, 11.695], [-1.949, 5.848, 11.695], [0.975, 6.822, 11.695], [-5.848, 7.797, 11.695], [-4.873, 4.873, 11.695], [-3.898, 1.949, 11.695], [-0.975, 2.924, 11.695], [-7.797, 3.898, 11.695], [-0.975, 7.797, 10.138], [0.0, 4.873, 10.138], [-4.873, 9.746, 10.138], [-3.898, 6.822, 10.138], [-2.924, 3.898, 10.138], [-1.949, 0.975, 10.138], [-6.822, 5.848, 10.138], [-5.848, 2.924, 10.138], [0.975, 6.822, 8.45], [1.949, 3.898, 8.45], [-2.924, 8.772, 8.45], [-1.949, 5.848, 8.45], [-0.975, 2.924, 8.45], [0.0, 0.0, 8.45], [-4.873, 4.873, 8.45], [-3.898, 1.949, 8.45], [-4.873, 9.746, 7.0], [-3.898, 6.822, 7.0], [-0.975, 7.797, 7.0], [0.0, 4.873, 7.0], [-6.822, 5.848, 7.0], [-5.848, 2.924, 7.0], [-2.924, 3.898, 7.0], [-1.949, 0.975, 7.0]]}, "structure_after_dft": {"cell_A": [[3.898, 7.797, 0.0], [-7.797, 3.898, 0.0], [0.0, 0.0, 30.252]], "symbols": ["Bi", "Br", "Bi", "O", "O", "Br", "Bi", "Br", "Bi", "O", "O", "Br", "Bi", "Br", "Bi", "O", "O", "Br", "Bi", "Br", "Bi", "O", "O", "Br", "Bi", "Br", "Bi", "O", "O", "Br", "W", "W", "W", "W", "W", "W", "W", "W", "W", "W", "W", "W", "W", "W", "W", "W", "W", "W", "W", "W", "W", "W", "W", "W", "W", "W", "W", "W", "W", "W", "W", "W", "W", "W", "W", "W", "W", "W", "W", "W", "W", "W", "W", "W", "W", "W", "W", "W"], "positions_A": [[-9.248, 12.197, 21.587], [-7.308, 14.133, 23.176], [-7.289, 14.154, 19.095], [-9.259, 14.149, 20.323], [-7.309, 12.186, 20.287], [-9.266, 12.388, 17.266], [-9.254, 16.078, 21.603], [-7.306, 18.041, 23.176], [-7.312, 18.044, 19.124], [-9.258, 18.034, 20.32], [-7.296, 16.095, 20.32], [-9.187, 16.145, 17.461], [-5.364, 8.294, 21.603], [-3.41, 10.239, 23.176], [-3.41, 10.237, 19.108], [-5.359, 10.223, 20.323], [-3.411, 8.283, 20.321], [-5.432, 8.226, 17.46], [-5.37, 12.175, 21.588], [-3.412, 14.13, 23.175], [-3.408, 14.124, 19.124], [-5.359, 14.135, 20.326], [-3.41, 12.191, 20.322], [-5.352, 11.983, 17.265], [-5.36, 16.084, 21.609], [-3.41, 18.037, 23.176], [-3.43, 18.014, 19.094], [-5.36, 18.034, 20.326], [-3.423, 16.074, 20.32], [-5.36, 16.084, 17.297], [1.104, 7.006, 14.897], [1.888, 3.716, 14.918], [-2.827, 8.962, 14.925], [-2.043, 5.664, 14.902], [-0.881, 3.107, 14.902], [-0.096, -0.19, 14.925], [-4.811, 5.056, 14.918], [-4.026, 1.767, 14.897], [2.909, 5.841, 13.37], [-3.887, 6.856, 13.376], [-0.981, 7.767, 13.38], [0.014, 4.892, 13.388], [0.963, 1.915, 13.376], [-5.833, 2.931, 13.371], [-2.937, 3.88, 13.388], [-1.943, 1.005, 13.379], [-2.924, 8.772, 11.74], [-1.949, 5.848, 11.74], [0.975, 6.822, 11.74], [-5.848, 7.797, 11.74], [-4.873, 4.873, 11.74], [-3.898, 1.949, 11.74], [-0.975, 2.924, 11.74], [-7.797, 3.898, 11.74], [-0.975, 7.797, 10.161], [0.0, 4.873, 10.161], [-4.873, 9.746, 10.161], [-3.898, 6.822, 10.161], [-2.924, 3.898, 10.161], [-1.949, 0.975, 10.161], [-6.822, 5.848, 10.161], [-5.848, 2.924, 10.161], [0.975, 6.822, 8.514], [1.949, 3.898, 8.514], [-2.924, 8.772, 8.514], [-1.949, 5.848, 8.514], [-0.975, 2.924, 8.514], [0.0, 0.0, 8.514], [-4.873, 4.873, 8.514], [-3.898, 1.949, 8.514], [-4.873, 9.746, 7.044], [-3.898, 6.822, 7.044], [-0.975, 7.797, 7.044], [0.0, 4.873, 7.044], [-6.822, 5.848, 7.044], [-5.848, 2.924, 7.044], [-2.924, 3.898, 7.044], [-1.949, 0.975, 7.044]]}}, {"contact_thickness": "7 planes", "contact_strains": [-0.0251, -0.0251], "area_A2": 75.99, "weight": 0.5, "values": {"electron_barrier_eV": -0.82, "hole_barrier_eV": 3.813, "work_function_of_slab_underside_eV": 4.244, "vacuum_level_change_on_adding_sheet_eV": -0.066, "rigid_work_of_separation_J_per_m2": 0.943, "spacing_between_outer_planes_A": 2.439}, "largest_force_eV_per_A": 0.034, "structure_from_learned_potential": {"cell_A": [[3.898, 7.797, 0.0], [-7.797, 3.898, 0.0], [0.0, 0.0, 31.907]], "symbols": ["Bi", "Br", "Bi", "O", "O", "Br", "Bi", "Br", "Bi", "O", "O", "Br", "Bi", "Br", "Bi", "O", "O", "Br", "Bi", "Br", "Bi", "O", "O", "Br", "Bi", "Br", "Bi", "O", "O", "Br", "W", "W", "W", "W", "W", "W", "W", "W", "W", "W", "W", "W", "W", "W", "W", "W", "W", "W", "W", "W", "W", "W", "W", "W", "W", "W", "W", "W", "W", "W", "W", "W", "W", "W", "W", "W", "W", "W", "W", "W", "W", "W", "W", "W", "W", "W", "W", "W", "W", "W", "W", "W", "W", "W", "W", "W"], "positions_A": [[-6.313, 11.265, 23.314], [-4.368, 13.201, 24.899], [-4.366, 13.208, 20.787], [-6.331, 13.198, 22.01], [-4.366, 11.261, 22.025], [-6.37, 11.17, 19.156], [-6.322, 15.15, 23.307], [-4.366, 17.091, 24.905], [-4.368, 17.1, 20.83], [-6.322, 17.103, 22.038], [-4.369, 15.146, 22.028], [-6.288, 15.005, 19.004], [-2.419, 7.36, 23.33], [-0.469, 9.304, 24.905], [-0.475, 9.294, 20.825], [-2.413, 9.307, 22.036], [-0.483, 7.351, 22.026], [-2.422, 7.345, 18.948], [-2.416, 11.263, 23.307], [-0.468, 13.198, 24.907], [-0.464, 13.222, 20.827], [-2.403, 13.212, 22.014], [-0.47, 11.254, 22.002], [-2.424, 11.41, 19.0], [-2.425, 15.15, 23.318], [-0.47, 17.111, 24.904], [-0.471, 17.109, 20.833], [-2.418, 17.103, 22.029], [-0.456, 15.161, 22.029], [-2.368, 15.233, 19.167], [1.031, 6.852, 16.476], [1.889, 3.869, 16.475], [-2.911, 8.733, 16.472], [-1.962, 5.888, 16.474], [-1.041, 2.711, 16.549], [0.074, 0.221, 16.553], [-4.984, 4.711, 16.488], [-3.778, 2.112, 16.486], [2.927, 5.845, 15.034], [-3.906, 6.825, 15.025], [-0.964, 7.794, 15.024], [-0.002, 4.877, 15.034], [0.984, 1.961, 14.928], [-5.854, 2.892, 14.967], [-2.916, 3.931, 14.964], [-1.954, 0.963, 14.931], [-2.924, 8.772, 13.336], [-1.949, 5.848, 13.336], [0.975, 6.822, 13.336], [-5.848, 7.797, 13.336], [-4.873, 4.873, 13.336], [-3.898, 1.949, 13.336], [-0.975, 2.924, 13.336], [-7.797, 3.898, 13.336], [-0.975, 7.797, 11.732], [0.0, 4.873, 11.732], [-4.873, 9.746, 11.732], [-3.898, 6.822, 11.732], [-2.924, 3.898, 11.732], [-1.949, 0.975, 11.732], [-6.822, 5.848, 11.732], [-5.848, 2.924, 11.732], [0.975, 6.822, 10.129], [1.949, 3.898, 10.129], [-2.924, 8.772, 10.129], [-1.949, 5.848, 10.129], [-0.975, 2.924, 10.129], [0.0, 0.0, 10.129], [-4.873, 4.873, 10.129], [-3.898, 1.949, 10.129], [-4.873, 9.746, 8.468], [-3.898, 6.822, 8.468], [-0.975, 7.797, 8.468], [0.0, 4.873, 8.468], [-6.822, 5.848, 8.468], [-5.848, 2.924, 8.468], [-2.924, 3.898, 8.468], [-1.949, 0.975, 8.468], [-2.924, 8.772, 7.0], [-1.949, 5.848, 7.0], [0.975, 6.822, 7.0], [-5.848, 7.797, 7.0], [-4.873, 4.873, 7.0], [-3.898, 1.949, 7.0], [-0.975, 2.924, 7.0], [-7.797, 3.898, 7.0]]}, "structure_after_dft": {"cell_A": [[3.898, 7.797, 0.0], [-7.797, 3.898, 0.0], [0.0, 0.0, 31.907]], "symbols": ["Bi", "Br", "Bi", "O", "O", "Br", "Bi", "Br", "Bi", "O", "O", "Br", "Bi", "Br", "Bi", "O", "O", "Br", "Bi", "Br", "Bi", "O", "O", "Br", "Bi", "Br", "Bi", "O", "O", "Br", "W", "W", "W", "W", "W", "W", "W", "W", "W", "W", "W", "W", "W", "W", "W", "W", "W", "W", "W", "W", "W", "W", "W", "W", "W", "W", "W", "W", "W", "W", "W", "W", "W", "W", "W", "W", "W", "W", "W", "W", "W", "W", "W", "W", "W", "W", "W", "W", "W", "W", "W", "W", "W", "W", "W", "W"], "positions_A": [[-6.316, 11.234, 23.244], [-4.362, 13.179, 24.819], [-4.363, 13.179, 20.752], [-6.312, 13.164, 21.962], [-4.361, 11.223, 21.961], [-6.382, 11.157, 19.083], [-6.322, 15.118, 23.229], [-4.366, 17.069, 24.818], [-4.361, 17.066, 20.763], [-6.314, 17.075, 21.966], [-4.364, 15.133, 21.962], [-6.307, 14.908, 18.894], [-2.413, 7.33, 23.25], [-0.464, 9.281, 24.819], [-0.484, 9.26, 20.734], [-2.411, 9.281, 21.966], [-0.478, 7.316, 21.962], [-2.42, 7.328, 18.914], [-2.403, 11.238, 23.228], [-0.463, 13.178, 24.819], [-0.445, 13.197, 20.735], [-2.412, 13.193, 21.963], [-0.464, 11.228, 21.926], [-2.419, 11.444, 18.884], [-2.408, 15.122, 23.245], [-0.46, 17.085, 24.818], [-0.467, 17.086, 20.764], [-2.413, 17.076, 21.959], [-0.45, 15.14, 21.962], [-2.347, 15.193, 19.094], [0.905, 6.649, 16.546], [2.018, 4.076, 16.545], [-3.02, 8.594, 16.525], [-1.852, 6.028, 16.526], [-1.078, 2.753, 16.539], [0.107, 0.176, 16.543], [-4.996, 4.7, 16.526], [-3.774, 2.124, 16.525], [2.932, 5.876, 14.998], [-3.912, 6.805, 15.012], [-0.96, 7.814, 15.012], [-0.008, 4.846, 14.996], [0.986, 1.958, 14.996], [-5.851, 2.898, 15.004], [-2.92, 3.925, 15.004], [-1.959, 0.966, 14.996], [-2.924, 8.772, 13.377], [-1.949, 5.848, 13.377], [0.975, 6.822, 13.377], [-5.848, 7.797, 13.377], [-4.873, 4.873, 13.377], [-3.898, 1.949, 13.377], [-0.975, 2.924, 13.377], [-7.797, 3.898, 13.377], [-0.975, 7.797, 11.775], [0.0, 4.873, 11.775], [-4.873, 9.746, 11.775], [-3.898, 6.822, 11.775], [-2.924, 3.898, 11.775], [-1.949, 0.975, 11.775], [-6.822, 5.848, 11.775], [-5.848, 2.924, 11.775], [0.975, 6.822, 10.172], [1.949, 3.898, 10.172], [-2.924, 8.772, 10.172], [-1.949, 5.848, 10.172], [-0.975, 2.924, 10.172], [0.0, 0.0, 10.172], [-4.873, 4.873, 10.172], [-3.898, 1.949, 10.172], [-4.873, 9.746, 8.538], [-3.898, 6.822, 8.538], [-0.975, 7.797, 8.538], [0.0, 4.873, 8.538], [-6.822, 5.848, 8.538], [-5.848, 2.924, 8.538], [-2.924, 3.898, 8.538], [-1.949, 0.975, 8.538], [-2.924, 8.772, 7.066], [-1.949, 5.848, 7.066], [0.975, 6.822, 7.066], [-5.848, 7.797, 7.066], [-4.873, 4.873, 7.066], [-3.898, 1.949, 7.066], [-0.975, 2.924, 7.066], [-7.797, 3.898, 7.066]]}}], "notes_on_the_results": {"notes": ["in the slab's own method the sheet's conduction edge lies at −0.64 eV from the Fermi level, so with 0.1 eV of smearing electrons enter that band and hold the Fermi level there; the electron barrier uses HSE06's edge with its spin–orbit shift, which lies at −0.18 eV from that one", "a negative electron barrier means that there is none, and its size is overstated, by up to 0.18 eV, since in the slab's own method, which has no spin–orbit coupling, that band begins to fill so much later", "some of the sheet's atoms lie about a bond's length from the contact's, so mixed states may lie in its gap"]}, "run_times": ["starting structure from the learned potential PET-MAD, 2 runs (78 to 86 atoms): 50 to 65 s each on 16 vCPUs (AMD EPYC).", "r²SCAN+rVV10 relaxation in our DFT code, 2 runs (78 to 86 atoms): 1,006 to 1,302 s each on 16 vCPUs (Intel Xeon).", "r²SCAN+rVV10 single point in our DFT code, 2 runs (78 to 86 atoms): 92 to 194 s each on 60 vCPUs (AMD EPYC, Intel Xeon).", "r²SCAN+rVV10 single points on the whole and its two parts in our DFT code, 2 runs (78 to 86 atoms): 211 to 293 s each on 16 vCPUs (AMD EPYC, Intel Xeon).", "HSE06 run on the free sheet of BiOBr for its spin–orbit shifts, without the coupling, started from r²SCAN, in our DFT code (6 atoms): 557 s on 16 vCPUs (Intel Xeon).", "HSE06 run on the free sheet of BiOBr for its spin–orbit shifts, with the coupling, started from r²SCAN, in our DFT code (6 atoms): 3,389 s on 16 vCPUs (Intel Xeon)."]}